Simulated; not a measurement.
{"title": "On InF₃(01-12), GaCl₃ hands one Cl to one In atom, and leaves with one of the surface's halogen atoms", "sort": "barrier of a ligand exchange", "process": "A model of a step in thermal atomic layer etching. Materials and reagents are varied systematically, so this pair needn't be a known or workable etch.", "equation": "F* + GaCl₃ → Cl* + GaFCl₂", "notation": "A star marks what is bound to the surface. Each gas is the one written molecule, though some would condense or form dimers, as those of Al and Ga do strongly.", "surface": "InF₃(01-12). The reacting atom is one of the top In atoms, chosen for its low coordination. It starts with 6 F as neighbours, of which no F is terminal. Only paths that hand the ligand to that atom were searched.", "series": [{"series": "On fluorides and fluorinated surfaces, GaCl₃ hands one Cl to a metal atom, and leaves with one of the surface's halogen atoms", "what_changes": "the surface", "here": "InF₃(01-12)"}, {"series": "On InF₃(01-12), a reagent hands one Cl to one In atom, and leaves with one of the surface's halogen atoms", "what_changes": "the reagent", "here": "GaCl₃"}, {"series": "On InF₃(01-12), MCl₃ hands one Cl to one In atom, and leaves with one of the surface's halogen atoms", "what_changes": "the central atom M", "here": "Ga"}, {"series": "On InF₃(01-12), GaL₃ hands one L to one In atom, and leaves with one of the surface's halogen atoms", "what_changes": "the ligand L", "here": "Cl"}], "method": {"slab": "The slab was cut from the crystal, at r²SCAN+rVV10's lattice, as a stoichiometric and nonpolar one whose ending the learned potential PET-MAD chose. Both its sides were relaxed in r²SCAN+rVV10 before its lowest atoms were held. As it relaxed, the face rebuilt itself, so that its top octahedra share edges in pairs, and none has a terminal F. For this record DFT relaxed all but the 24 held atoms of the slab's 96 (In₂₄F₇₂), in a periodic cell of 11.46 by 11.74 Å at 61° (1.17 nm²) that is 27.5 Å high.", "dft": "Plane-wave PAW DFT, with a cutoff of 570 eV (around which the plane waves fade out), the Γ point alone, Gaussian smearing of 0.02 eV and a dipole correction. Each gas is one molecule in a box, at the same cutoff. Structures were converged on r²SCAN+rVV10's own forces, to 0.03 eV/Å unless a doubt says otherwise, by our optimiser, in which a learned potential only chooses the next point. Each energy is then a single point with a search for lower electronic states, magnetic ones included. The values in HSE06-D3(BJ), rev-vdW-DF2, RPBE and ωB97M-V are such single points on r²SCAN+rVV10's structures, and not those methods' own minima or saddles. RPBE has no dispersion term, so can put a state that dispersion binds, as it does a large adsorbed molecule, far too high.", "search": "Paths were searched with the potential PET-MAD (PET-MAD-S 1.6, learned from r²SCAN without spin), with D3(BJ) added. From 48 choices of reacting atoms it relaxed 271 poses with the bonds half made, tried to climb from 47 of them to saddles, and drove the bonds from 20 other starts, and found 35 paths, repeats included. The choices were of these sorts: Ga goes to a bridging F of the same In atom; Ga goes to a bridging F that isn't bonded to that In atom. 3 of the lowest paths were then tried in DFT. The record gives one that runs downhill from the gas if there is one, and otherwise the lowest, preferring those without side reactions. Each saddle has a negative curvature in DFT, and was followed down on both sides. A lower path, or another reaction altogether, may exist. Any barrier between the gas and the path's start wasn't searched for in DFT. Where a path's products lie above its saddle, it was ranked mostly by their energy in the potential. The potential also searched for deeper bound states, from about 30 starts in which the ligand had already passed.", "zero_point_terms": "They are harmonic, from the vibrations of 16 atoms at and around the reacting bonds, with all the others held.", "warnings": "The optimiser's points go through the program's interface for dynamics, which can warn of a trajectory's energy whenever the search jumps to an unrelated structure. A real change of electronic state at a given structure shows against its single point, and is then listed as a doubt."}, "known_errors": ["This sort missed our check against the temperatures at which chlorosilanes begin to exchange Cl for F on fluoride powders, which tests only an order. Over 14 cases, the path's highest point over the free reagent in r²SCAN+rVV10 put 16 of 22 like pairs (73%) in the measured order, where the mark was 75% and chance gives 50%. No other reagent or sort of surface was tested. Si(CH₃)₄, which doesn't react, lay above SiCl₄ on 5 of the 5 fluorides that have both values, where the mark was 5 of 6. No single step's measured barrier was found.", "A search with twice the effort and another seed led DFT to a highest saddle or a product over 0.1 eV lower in 8 of 28 repeated cases (by up to 1.19 eV), and to another sort of outcome in 3. On bare oxides alone, it found a lower one in 4 of 7. A finer k-mesh changed 14 cases' energies by 0.003 eV on average (0.4% of their mean size), and by at most 0.01.", "Molecules and crystals passed our check of the changes between like cases, against measured or tabulated enthalpies, which include the vibrations that these energies lack. r²SCAN+rVV10's mean errors, with their shares of the enthalpies' mean size, were 0.17 eV (5%) for 19 sublimations of halides, 0.10 eV (9%) for 13 gaseous dimers and adducts, 0.31 eV (33%) for 9 gas reactions that each exchange two to four F for Cl (half of it from InF₃ alone) and 0.33 eV (35%) for 4 reactions that form gaseous acetylacetonates. In the first two groups its values mostly lie above the enthalpies. On r²SCAN+rVV10's structures the four shares were 4, 8, 50 and 52% in HSE06-D3(BJ); 11, 10, 39 and 46% in rev-vdW-DF2; 43, 42, 41 and 53% in RPBE; 4, 5, 35 and 24% in ωB97M-V.", "Energies are electronic ones, extrapolated to no smearing, with no zero-point, thermal or entropy terms and no spin–orbit coupling. They hold for this slab and coverage, and the slab's size wasn't varied for this case."], "doubts": ["Some of these results are doubtful; see the notes after them."], "reacting_bonds": {"site_and_mechanism": "Ga goes to a bridging F of the same In atom", "bonds_to_form": ["Cl100–In22", "Ga97–F91"], "bonds_to_break": ["Ga97–Cl100"], "bonds_free_to_break_or_stay": ["F91–In22", "F91–In24"]}, "outcome": "One saddle was found on the path. This path's largest rise is from the adsorbed complex to the products apart. Off this path, a larger rise is the leaving molecule's desorption (with any later settling of the surface), after the exchange, from the most strongly bound state that a separate search found.", "values": [{"quantity": "barrier", "definition": "The energy of the saddle less that of the adsorbed complex. The path itself starts 0.69 eV above the latter, and no barrier between those two was calculated.", "eV": {"r²SCAN+rVV10": 0.74, "HSE06-D3(BJ)": 0.85, "rev-vdW-DF2": 0.76, "RPBE": 1.09, "ωB97M-V": 0.75}, "agreement": "The slab's 4 methods with dispersion span 0.11 eV, or 15% of r²SCAN+rVV10's value.", "zero_point_term_to_add_eV": {"r²SCAN+rVV10": 0.0}}, {"quantity": "saddle's energy from the gas", "definition": "The energy of the saddle less that of the reactants apart. It's negative where the saddle lies below the gas's level.", "eV": {"r²SCAN+rVV10": -1.07, "HSE06-D3(BJ)": -0.85, "rev-vdW-DF2": -0.72, "RPBE": 0.52, "ωB97M-V": -0.97}, "agreement": "The slab's 4 methods with dispersion agree on the sign, and span 0.35 eV, or 33% of r²SCAN+rVV10's value. RPBE, without dispersion, has the opposite sign to r²SCAN+rVV10.", "zero_point_term_to_add_eV": {"r²SCAN+rVV10": 0.04}}, {"quantity": "reverse barrier", "definition": "The energy of the saddle less that of the path's end.", "eV": {"r²SCAN+rVV10": 0.12, "HSE06-D3(BJ)": 0.14, "rev-vdW-DF2": 0.09, "RPBE": 0.12, "ωB97M-V": 0.14}, "agreement": "The slab's 4 methods with dispersion span 0.05 eV, or 42% of r²SCAN+rVV10's value.", "zero_point_term_to_add_eV": {"r²SCAN+rVV10": 0.0}}, {"quantity": "largest rise", "definition": "Each method's own largest rise from one state to a later one, between the reactants and the products, among the path's states that it calculated. In r²SCAN+rVV10 it's from the adsorbed complex to the products apart.", "eV": {"r²SCAN+rVV10": 1.85, "HSE06-D3(BJ)": 1.68, "rev-vdW-DF2": 1.47, "RPBE": 1.09, "ωB97M-V": 1.75}, "agreement": "The slab's 4 methods with dispersion span 0.38 eV, or 21% of r²SCAN+rVV10's value.", "zero_point_term_to_add_eV": {"r²SCAN+rVV10": -0.04}}, {"quantity": "adsorption energy", "definition": "The energy of the adsorbed complex less that of the reactants apart. It's negative where the gas binds. That state is a chemically bound adduct, with Ga97–F91 formed. Only places near the reacting sites were searched.", "eV": {"r²SCAN+rVV10": -1.81, "HSE06-D3(BJ)": -1.7, "rev-vdW-DF2": -1.47, "RPBE": -0.57, "ωB97M-V": -1.71}, "agreement": "The slab's 4 methods with dispersion agree on the sign, and span 0.34 eV, or 19% of r²SCAN+rVV10's value. RPBE, without dispersion, has the same sign as r²SCAN+rVV10.", "zero_point_term_to_add_eV": {"r²SCAN+rVV10": 0.04}}, {"quantity": "reaction energy", "definition": "The energy of the products apart less that of the reactants apart. It's negative where the step releases energy. The surface after was relaxed from this path's end, and may not be in its lowest form.", "eV": {"r²SCAN+rVV10": 0.03, "HSE06-D3(BJ)": -0.01, "rev-vdW-DF2": -0.01, "RPBE": 0.12, "ωB97M-V": 0.03}, "agreement": "The slab's 4 methods with dispersion lie on both sides of zero, and span 0.04 eV.", "zero_point_term_to_add_eV": {"r²SCAN+rVV10": 0.0}}, {"quantity": "reaction energy before anything leaves", "definition": "The energy of the path's end less that of the reactants apart.", "eV": {"r²SCAN+rVV10": -1.19, "HSE06-D3(BJ)": -0.99, "rev-vdW-DF2": -0.81, "RPBE": 0.4, "ωB97M-V": -1.11}, "agreement": "The slab's 4 methods with dispersion agree on the sign, and span 0.38 eV, or 32% of r²SCAN+rVV10's value. RPBE, without dispersion, has the opposite sign to r²SCAN+rVV10.", "zero_point_term_to_add_eV": {"r²SCAN+rVV10": 0.04}}, {"quantity": "desorption energy of what leaves", "definition": "The energy of the products apart less that of the path's end. It includes the surface's relaxation afterwards, and no barrier to it was searched for.", "eV": {"r²SCAN+rVV10": 1.22, "HSE06-D3(BJ)": 0.98, "rev-vdW-DF2": 0.81, "RPBE": -0.29, "ωB97M-V": 1.14}, "agreement": "The slab's 4 methods with dispersion agree on the sign, and span 0.41 eV, or 34% of r²SCAN+rVV10's value. RPBE, without dispersion, has the opposite sign to r²SCAN+rVV10.", "zero_point_term_to_add_eV": {"r²SCAN+rVV10": -0.04}}, {"quantity": "energy of the deepest bound state that a separate search found", "definition": "From the reactants apart. The potential proposed it, and DFT relaxed it. The way into it wasn't calculated. In it the exchange is done, and the molecule that is to leave is still adsorbed. It has the bonds In21–F91 2.10, In22–Cl100 2.55, In24–Cl100 2.54, F89–Ga97 1.86, F91–Ga97 1.86, Ga97–Cl98 2.11 and Ga97–Cl99 2.11 Å.", "eV": {"r²SCAN+rVV10": -2.2, "HSE06-D3(BJ)": -2.19, "rev-vdW-DF2": -1.87, "RPBE": -1.1, "ωB97M-V": -2.14}, "agreement": "The slab's 4 methods with dispersion agree on the sign, and span 0.33 eV, or 15% of r²SCAN+rVV10's value. RPBE, without dispersion, has the same sign as r²SCAN+rVV10."}, {"quantity": "rise from that state", "definition": "The energy of the leaving gas and the surface after the step, less that state's. It is the leaving molecule's desorption (with any later settling of the surface), after the exchange, from the most strongly bound state that a separate search found. It matters only if the molecule reaches that state. The other values count from the path's own states.", "eV": {"r²SCAN+rVV10": 2.23, "HSE06-D3(BJ)": 2.17, "rev-vdW-DF2": 1.86, "RPBE": 1.22, "ωB97M-V": 2.17}, "agreement": "The slab's 4 methods with dispersion span 0.37 eV, or 17% of r²SCAN+rVV10's value."}], "rate_constants": {"about": "log₁₀ of rates in s⁻¹ over one saddle at one site, by harmonic transition-state theory. Each takes its method's energies, and r²SCAN+rVV10's quantum vibrations of the atoms that the zero-point terms cover, with those under 50 cm⁻¹ raised to that. The spread is that of the methods with dispersion. It isn't the whole error, since tunnelling, other paths, anharmonic motion and the other atoms' entropy are left out. None is given where a barrier is too low for the theory, or from a molecule that the method binds by under 3kT. They haven't been checked against measurements, and aren't rates of growth or etching.", "tables": [{"of": "From the adsorbed complex over the saddle. The molecule can desorb instead, so this doesn't rank gases by how readily they react. The products lie above this saddle, so the whole step can be far slower.", "rates": [{"celsius": 150, "log10_per_second": {"r²SCAN+rVV10": 2.9, "HSE06-D3(BJ)": 1.7, "rev-vdW-DF2": 2.8, "RPBE": -1.2, "ωB97M-V": 2.8}, "spread_in_decades": 1.2}, {"celsius": 250, "log10_per_second": {"r²SCAN+rVV10": 4.6, "HSE06-D3(BJ)": 3.6, "rev-vdW-DF2": 4.5, "RPBE": 1.2, "ωB97M-V": 4.5}, "spread_in_decades": 1.0}, {"celsius": 350, "log10_per_second": {"r²SCAN+rVV10": 5.8, "HSE06-D3(BJ)": 4.9, "rev-vdW-DF2": 5.6, "RPBE": 2.9, "ωB97M-V": 5.7}, "spread_in_decades": 0.9}]}, {"of": "Backwards from the path's end over the saddle. The molecule can desorb instead, so this doesn't rank gases by how readily they react.", "rates": [{"celsius": 150, "log10_per_second": {"r²SCAN+rVV10": 10.6, "HSE06-D3(BJ)": 10.3, "rev-vdW-DF2": 10.8, "RPBE": null, "ωB97M-V": 10.3}, "spread_in_decades": 0.5}, {"celsius": 250, "log10_per_second": {"r²SCAN+rVV10": 10.8, "HSE06-D3(BJ)": 10.6, "rev-vdW-DF2": 11.0, "RPBE": null, "ωB97M-V": 10.6}, "spread_in_decades": 0.4}, {"celsius": 350, "log10_per_second": {"r²SCAN+rVV10": 11.0, "HSE06-D3(BJ)": 10.8, "rev-vdW-DF2": 11.2, "RPBE": null, "ωB97M-V": 10.8}, "spread_in_decades": 0.4}]}]}, "notes": ["The bond Ga97–F91 is already made at the path's start, so the reagent is chemically bound there, and any barrier to that bond's forming is unknown."], "states": {"about": "All of these are r²SCAN+rVV10's, unless a key names another method. An atom's number is its place in the cell, and a bonded neighbour is any atom within about 1.3 times the sum of the covalent radii, which at a saddle can be a mere contact. Energies count from the surface before the step, with any arriving gas far away. An imaginary wavenumber is from DFT's curvature along a direction that the optimiser's model gave, so its size is a lower limit. A slab's gap and edges are those of the whole thin slab at its k-points, surface states and underside included, so they aren't the material's own. Where a molecule has no bound empty level, its LUMO is a state of its box. The dipole is the whole cell's, and is positive where its positive end is on top.", "in_order": [{"state": "the surface before the step", "is": "a minimum", "lengths_Å": {"F91–In22": 2.13, "F91–In24": 2.12}, "bonded_neighbours_Å": {"In22": "F41 2.08, F42 2.08, F74 2.09, F86 2.09, F88 2.10, F91 2.13", "In24": "F70 2.06, F61 2.08, F86 2.10, F84 2.10, F77 2.10, F91 2.12", "F91": "In24 2.12, In22 2.13"}, "bader_charges_e": {"In22": 2.23, "In24": 2.23, "F91": -0.73}, "gap_eV": {"r²SCAN+rVV10": 4.74, "HSE06-D3(BJ)": 6.19}, "band_edges_from_the_vacuum_eV": {"r²SCAN+rVV10": {"highest_filled": -9.61, "lowest_empty": -4.86}, "HSE06-D3(BJ)": {"highest_filled": -10.72, "lowest_empty": -4.54}}, "dipole_e_Å": -0.01}, {"state": "the arriving gas", "is": "a molecule of GaCl₃", "lengths_Å": {"Ga97–Cl100": 2.1}, "bonded_neighbours_Å": {"Ga97": "Cl100 2.10, Cl99 2.10, Cl98 2.10", "Cl100": "Ga97 2.10"}, "bader_charges_e": {"Ga97": 1.61, "Cl100": -0.54}, "homo_lumo_gap_eV": {"r²SCAN+rVV10": 5.66, "HSE06-D3(BJ)": 6.6}}, {"state": "the adsorbed complex", "is": "a minimum off the path, the lowest that was found with the gas whole, which may lie at another site", "energy_eV": -1.81, "lengths_Å": {"Ga97–Cl100": 2.19, "Ga97–F91": 1.84, "Cl98–In22": 2.58}, "bonded_neighbours_Å": {"In22": "F42 2.06, F86 2.06, F41 2.06, F88 2.09, F74 2.11, Cl98 2.58", "F91": "Ga97 1.84, In24 2.13", "Ga97": "F91 1.84, Cl99 2.11, Cl100 2.19, Cl98 2.25", "Cl98": "Ga97 2.25, In22 2.58", "Cl100": "Ga97 2.19, In19 2.76"}, "bader_charges_e": {"In22": 2.18, "F91": -0.74, "Ga97": 1.78, "Cl98": -0.56, "Cl100": -0.54, "sum over the atoms from the gas": 0.12}, "gap_eV": {"r²SCAN+rVV10": 3.32, "HSE06-D3(BJ)": 4.29}, "dipole_e_Å": -0.26, "other_bonds_since_the_reactants": "In19–Cl100 and In22–Cl98 formed"}, {"state": "the path's start", "is": "a minimum", "energy_eV": -1.12, "lengths_Å": {"Cl100–In22": 2.44, "Ga97–F91": 1.85, "Ga97–Cl100": 2.44, "F91–In22": 4.03, "F91–In24": 2.12}, "other_bonds_since_the_reactants": "In9–Cl99 and F79–Ga97 formed, and In9–F79 parted"}, {"state": "the saddle", "is": "a saddle", "energy_eV": -1.07, "lengths_Å": {"Cl100–In22": 2.38, "Ga97–F91": 1.83, "Ga97–Cl100": 2.89, "F91–In22": 3.94, "F91–In24": 2.14}, "angles_deg": {"Ga97–Cl100–In22": 98, "F91–In22–Cl100": 45, "Cl100–Ga97–F91": 70, "In22–F91–Ga97": 78, "In24–F91–Ga97": 130}, "imaginary_wavenumber_per_cm": 62, "bonded_neighbours_Å": {"In22": "F42 2.07, F41 2.08, F86 2.10, F88 2.11, F74 2.15, Cl100 2.38", "In24": "F70 2.03, F86 2.05, F61 2.05, F77 2.10, F84 2.12, F91 2.14", "F91": "Ga97 1.83, In24 2.14", "Ga97": "F91 1.83, F79 1.91, Cl98 2.10, Cl99 2.24", "Cl100": "In22 2.38"}, "bader_charges_e": {"In22": 2.13, "In24": 2.24, "F91": -0.74, "Ga97": 1.87, "Cl100": -0.59}, "gap_eV": {"r²SCAN+rVV10": 2.97, "HSE06-D3(BJ)": 3.95}, "dipole_e_Å": -0.14, "other_bonds_since_the_reactants": "In9–Cl99 and F79–Ga97 formed, and In9–F79 parted"}, {"state": "the path's end", "is": "a minimum", "energy_eV": -1.19, "lengths_Å": {"Cl100–In22": 2.35, "Ga97–F91": 1.81, "Ga97–Cl100": 3.85, "F91–In22": 3.63, "F91–In24": 2.16}, "bonded_neighbours_Å": {"In22": "F41 2.09, F42 2.09, F86 2.10, F88 2.13, F74 2.18, Cl100 2.35", "In24": "F70 2.03, F86 2.03, F61 2.06, F77 2.10, F84 2.13, F91 2.16", "F91": "Ga97 1.81, In24 2.16", "Ga97": "F91 1.81, F79 1.92, Cl98 2.08, Cl99 2.15", "Cl100": "In22 2.35"}, "bader_charges_e": {"In22": 2.1, "In24": 2.24, "F91": -0.75, "Ga97": 1.86, "Cl100": -0.59}, "gap_eV": {"r²SCAN+rVV10": 2.64, "HSE06-D3(BJ)": 3.62}, "dipole_e_Å": -0.08, "other_bonds_since_the_reactants": "In9–Cl99 and F79–Ga97 formed"}, {"state": "the surface after the step", "is": "a minimum", "lengths_Å": {"Cl100–In22": 2.55}, "bonded_neighbours_Å": {"In22": "F41 2.07, F42 2.08, F86 2.08, F74 2.10, F88 2.10, Cl100 2.55", "In24": "F70 2.05, F61 2.08, F86 2.09, F84 2.10, F77 2.11, Cl100 2.53", "Cl100": "In24 2.53, In22 2.55"}, "bader_charges_e": {"In22": 2.16, "In24": 2.16, "Cl100": -0.57}, "gap_eV": {"r²SCAN+rVV10": 3.78, "HSE06-D3(BJ)": 4.82}, "band_edges_from_the_vacuum_eV": {"r²SCAN+rVV10": {"highest_filled": -8.61, "lowest_empty": -4.83}, "HSE06-D3(BJ)": {"highest_filled": -9.33, "lowest_empty": -4.5}}, "dipole_e_Å": 0.0, "other_bonds_since_the_reactants": "In24–Cl100 formed"}, {"state": "the leaving gas", "is": "a molecule of GaCl₂F", "lengths_Å": {"Ga97–F91": 1.73}, "bonded_neighbours_Å": {"F91": "Ga97 1.73", "Ga97": "F91 1.73, Cl99 2.09, Cl98 2.09"}, "bader_charges_e": {"F91": -0.7, "Ga97": 1.76}, "homo_lumo_gap_eV": {"r²SCAN+rVV10": 5.87, "HSE06-D3(BJ)": 6.82}}]}, "structures": {"about": "Positions in Å of the reacting groups and the atoms that hold them, with the vacuum along +z. The minima and saddles are r²SCAN+rVV10's. The slab is periodic in its plane, so two bonded atoms may be printed a cell apart.", "the path's start": "In9 7.89 -0.31 15.08; In22 1.81 0.04 14.96; In24 4.51 -2.68 14.93; F41 0.02 0.91 15.52; F42 1.43 0.65 13.03; F61 4.39 -3.36 12.99; F70 5.66 -4.27 15.44; F74 2.81 1.90 15.20; F77 2.74 -3.68 15.49; F79 5.10 0.83 15.87; F84 6.32 -1.65 14.65; F86 3.49 -1.00 14.32; F88 0.58 -1.63 14.58; F91 4.76 -1.91 16.89; Ga97 4.85 -0.15 17.47; Cl98 4.69 0.75 19.39; Cl99 7.17 -0.28 17.46; Cl100 2.42 -0.32 17.29", "the saddle": "In9 7.86 -0.30 15.06; In22 1.79 -0.06 15.01; In24 4.52 -2.69 14.91; F41 0.01 0.89 15.50; F42 1.47 0.62 13.08; F61 4.41 -3.39 12.98; F70 5.65 -4.28 15.49; F74 3.01 1.67 15.38; F77 2.75 -3.69 15.48; F79 5.49 0.71 15.60; F84 6.39 -1.73 14.66; F86 3.52 -1.02 14.29; F88 0.54 -1.68 14.48; F91 4.81 -1.81 16.84; Ga97 5.06 -0.06 17.29; Cl98 4.45 1.47 18.61; Cl99 7.26 -0.35 17.59; Cl100 2.25 -0.70 17.26", "the path's end": "In9 7.91 -0.27 14.99; In22 1.76 -0.16 15.03; In24 4.51 -2.66 14.92; F41 0.03 0.93 15.44; F42 1.52 0.63 13.11; F61 4.46 -3.38 12.99; F70 5.68 -4.19 15.57; F74 3.21 1.40 15.50; F77 2.77 -3.69 15.46; F79 5.84 0.81 15.64; F84 6.40 -1.68 14.74; F86 3.50 -1.04 14.23; F88 0.50 -1.68 14.23; F91 4.62 -1.56 16.77; Ga97 5.36 0.01 17.32; Cl98 4.29 1.36 18.50; Cl99 7.40 -0.52 17.71; Cl100 1.67 -1.09 17.18", "the deeper bound state": "In21 -1.07 2.53 14.93; In22 2.02 0.04 14.98; In24 4.39 -2.60 14.97; F41 0.31 1.09 15.58; F42 1.46 0.67 13.07; F61 4.44 -3.35 13.03; F70 5.65 -4.20 15.48; F74 3.15 1.69 15.55; F77 2.75 -3.78 15.50; F84 6.28 -1.67 14.87; F86 3.45 -1.05 13.90; F88 0.57 -1.45 14.79; F89 1.79 4.29 16.78; F91 -0.79 3.35 16.84; Ga97 0.59 3.66 18.05; Cl98 1.36 1.81 18.73; Cl99 -0.01 5.28 19.26; Cl100 3.35 -1.16 16.78"}, "notes_on_the_results": {"doubts": ["The path's start lies 0.69 eV above the adsorbed complex. No path up to it was converged, so a higher saddle may lie there."]}, "run_times": ["search for a molecule's low forms with the learned potential OrbMol-v2, 2 runs (4 atoms): 10 to 20 s each on 8 vCPUs (AMD EPYC, Intel Xeon).", "search for the step's paths with the learned potential PET-MAD and D3(BJ) (100 atoms): 4,048 s on 16 vCPUs (Intel Xeon).", "r²SCAN+rVV10 relaxation, with the learned potential PET-MAD choosing the steps, 12 runs (96 to 100 atoms): 25 to 145 s each on 16 vCPUs (AMD EPYC, Intel Xeon).", "r²SCAN+rVV10 single point, with a search for lower electronic states, 15 runs (96 to 100 atoms): 42 to 126 s each on 16 vCPUs (AMD EPYC, AMD EPYC 9755, Intel Xeon).", "r²SCAN+rVV10 relaxation of a molecule in the DFT code, with the learned potential PET-MAD choosing the steps, 3 runs (4 atoms): 17 to 40 s each on 8 vCPUs (AMD EPYC, Intel Xeon).", "r²SCAN+rVV10 single point of a molecule in the DFT code, with a search for lower electronic states, 5 runs (4 atoms): 20 to 58 s each on 8 vCPUs (AMD EPYC, Intel Xeon).", "r²SCAN+rVV10 search for saddles and their ends in the DFT code, with the learned potential PET-MAD choosing the steps (100 atoms): 381 s on 16 vCPUs (AMD EPYC).", "rev-vdW-DF2 single point of a molecule in the DFT code, with a search for lower electronic states, 4 runs (4 atoms): 15 to 26 s each on 8 vCPUs (AMD EPYC, Intel Xeon).", "RPBE single point of a molecule in the DFT code, with a search for lower electronic states, 4 runs (4 atoms): 12 to 14 s each on 8 vCPUs (AMD EPYC, AMD EPYC 9755, Intel Xeon).", "HSE06-D3(BJ) single point of a molecule in the DFT code, with a search for lower electronic states, 4 runs (4 atoms): 16 to 34 s each on 8 vCPUs (AMD EPYC).", "ωB97M-V single point of a molecule in the DFT code, with a search for lower electronic states, 4 runs (4 atoms): 53 to 144 s each on 8 vCPUs (AMD EPYC, Intel Xeon).", "rev-vdW-DF2 single point, with a search for lower electronic states, 4 runs (96 to 100 atoms): 25 to 58 s each on 16 vCPUs (AMD EPYC, Intel Xeon).", "RPBE single point, with a search for lower electronic states, 4 runs (96 to 100 atoms): 19 to 37 s each on 16 vCPUs (AMD EPYC, Intel Xeon).", "HSE06-D3(BJ) single point, with a search for lower electronic states, 3 runs (96 atoms): 14 to 15 s each on one H200.", "ωB97M-V single point, with a search for lower electronic states, 2 runs (96 atoms): 20 to 21 s each on one H200.", "rev-vdW-DF2 single points on 4 structures in the DFT code, with a search for lower electronic states (100 atoms): 196 s on 16 vCPUs (AMD EPYC).", "RPBE single points on 4 structures in the DFT code, with a search for lower electronic states (100 atoms): 144 s on 16 vCPUs (AMD EPYC 9755).", "HSE06-D3(BJ) single points on 4 structures in the DFT code, with a search for lower electronic states (100 atoms): 67 s on one H100.", "ωB97M-V single points on 4 structures in the DFT code, with a search for lower electronic states (100 atoms): 92 s on one H100.", "r²SCAN+rVV10 force constants by finite differences in the DFT code, 5 runs (96 to 100 atoms): 379 to 1,198 s each on 16 vCPUs (AMD EPYC, AMD EPYC 9755).", "r²SCAN+rVV10 force constants by finite differences in the DFT code, 2 runs (4 atoms): 115 to 234 s each on 8 vCPUs (AMD EPYC, Intel Xeon).", "search for bound states with the learned potential PET-MAD and D3(BJ) (100 atoms): 201 s on 16 vCPUs (AMD EPYC).", "HSE06-D3(BJ) single point, with a search for lower electronic states (100 atoms): 17 s on one H100.", "ωB97M-V single point, with a search for lower electronic states, 2 runs (96 to 100 atoms): 24 to 26 s each on one H100.", "search for low forms with the learned potential PET-MAD and D3(BJ) (96 atoms): 831 s on 16 vCPUs (AMD EPYC).", "r²SCAN+rVV10 relaxation of a molecule in the DFT code, with the learned potential OrbMol-v2 choosing the steps, 2 runs (4 atoms): 14 to 19 s each on 16 vCPUs (AMD EPYC)."]}